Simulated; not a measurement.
{"material": "amorphous Zn₅₃Sn₃₄W₁₃ oxide", "nominal_atomic_percent": {"O": 61.54, "Sn": 13.08, "W": 5.0, "Zn": 20.38}, "how_its_cells_were_made": "The learned potential PET-MAD-S 1.6 cooled 6 melts of about 100 atoms (starting temperature 2900 to 3900 K) at 64 to 85 K/ps, with its pressure corrected to DFT's, to 45% of their starting temperature, and then to 300 K in a few ps. VASP, in r²SCAN+rVV10 without spin, then relaxed each glass's atoms and volume at 0 K. Springs kept the hot anions from pairing. So fast a quench leaves more disorder than a real glass has, and the composition may really crystallise or unmix.", "cell": "Number 6 of 6. One cell's values scatter about the glass's.", "atoms_in_the_cell": {"O": 62, "Sn": 13, "W": 5, "Zn": 21}, "structure": {"method": "A learned potential's quench, last relaxed in r²SCAN+rVV10 by our DFT code.", "cubic_cell_side_angstrom": 10.75, "positions_angstrom": {"O": [[6.89, 10.07, 0.88], [10.21, 6.14, 4.44], [7.45, 6.2, 0.46], [7.63, 6.48, 3.23], [4.61, 6.49, 0.58], [6.08, 3.92, 1.4], [2.69, 1.57, 2.07], [8.3, 3.72, 3.61], [1.93, 0.27, 10.45], [8.42, 10.06, 3.28], [3.93, 3.92, 5.99], [0.8, 4.58, 8.47], [4.81, 0.82, 9.19], [6.22, 8.51, 5.15], [2.47, 8.6, 5.66], [7.15, 10.56, 8.51], [10.65, 1.48, 7.96], [0.54, 2.98, 0.06], [1.65, 8.47, 0.9], [1.38, 3.37, 5.99], [7.21, 7.97, 9.11], [3.54, 9.65, 2.53], [9.69, 1.49, 5.16], [2.29, 5.96, 6.55], [7.05, 2.27, 10.02], [2.79, 1.14, 5.15], [0.74, 9.17, 3.4], [8.99, 4.33, 9.34], [6.85, 1.69, 4.66], [9.29, 0.43, 10.56], [10.51, 6.18, 1.61], [4.88, 8.96, 7.63], [8.43, 1.55, 1.95], [3.81, 3.0, 10.72], [2.51, 2.48, 8.04], [9.32, 8.82, 1.03], [6.76, 4.43, 5.79], [0.47, 10.35, 6.03], [9.07, 4.1, 1.11], [0.16, 7.56, 6.58], [9.61, 4.2, 6.33], [0.05, 0.56, 2.12], [2.32, 10.54, 7.66], [7.97, 2.1, 7.4], [8.08, 9.94, 6.27], [5.04, 0.05, 4.96], [5.27, 6.45, 6.66], [4.71, 3.08, 3.63], [3.66, 4.79, 8.5], [2.04, 5.84, 3.88], [10.32, 6.82, 9.66], [5.07, 6.21, 3.7], [2.33, 8.21, 8.48], [4.31, 9.21, 10.66], [7.88, 6.99, 6.46], [5.46, 2.34, 7.21], [5.4, 1.39, 1.86], [0.28, 3.82, 2.9], [3.34, 4.36, 2.11], [10.63, 9.43, 8.52], [6.15, 4.94, 9.13], [1.81, 5.63, 0.08]], "Sn": [[5.42, 4.55, 7.32], [6.58, 6.47, 4.97], [6.97, 10.33, 4.64], [9.2, 5.33, 2.88], [10.22, 2.47, 1.71], [3.69, 9.9, 8.95], [1.82, 10.37, 1.71], [10.62, 4.97, 10.39], [4.67, 2.02, 5.3], [7.39, 4.26, 10.58], [1.49, 1.39, 6.64], [8.27, 2.98, 5.47], [6.86, 8.57, 7.26]], "W": [[6.46, 1.4, 8.58], [1.01, 8.97, 7.22], [2.21, 4.4, 7.38], [8.53, 10.47, 1.29], [4.05, 2.69, 1.77]], "Zn": [[6.89, 2.61, 2.72], [0.64, 4.54, 4.7], [3.54, 7.93, 1.23], [10.26, 10.64, 4.11], [3.65, 5.0, 10.49], [6.01, 5.88, 2.02], [3.73, 7.54, 6.68], [2.21, 2.19, 9.92], [1.6, 5.29, 2.07], [8.68, 7.52, 10.29], [0.16, 0.33, 9.57], [1.23, 7.46, 4.52], [1.34, 7.46, 10.0], [4.99, 10.43, 1.2], [3.34, 9.95, 4.58], [3.75, 4.92, 4.17], [9.27, 0.52, 6.9], [0.03, 8.0, 2.02], [9.55, 6.13, 6.33], [9.71, 3.21, 8.02], [5.95, 6.91, 10.0]]}}, "density": {"method": "The volume that VASP's r²SCAN+rVV10 gave after the learned potential's quench.", "known_error": "It was 4% from the measured density (root mean square) in 45 oxide glasses and dense films.", "g_per_cm3": 6.45}, "thermal_conductivity": {"method": "Calculated by the harmonic theory of Allen and Feldman, in r²SCAN+rVV10 without spin, by our plane-wave PAW DFT code. That relaxed the cell's atoms again at its volume, to 0.003 eV/Å, and found its force constants by perturbation theory, at 500 eV and Γ. They were interpolated to 4×4×4 wavevectors, with the long-ranged forces of the Born charges. A mode's diffusivity sums its couplings to the others by the heat flux, and we gave that sum's delta function a Gaussian's standard deviation of 1 meV, which is four spacings of the lower half of the modes. The modes have Bose–Einstein statistics, and the structure is frozen at every temperature. Anharmonicity, the long free paths of sound waves, any electrons' heat and a film's interfaces are left out.", "known_error": "It usually reads low, and it failed its check on films. For about 55 bulk oxide glasses at room temperature, it gave a median 0.8 of the measured value, and 0.65 to 1.1 for eight in ten. About a quarter of those were measured as diffusivities, which we multiplied by our own heat capacities. For 19 oxide and nitride films the median was 0.8 too, but that range was 0.5 to 1.6, and it predicted the changes between one laboratory's films no better than assuming none. In–Zn and In–Ga–Zn oxides read 0.45 to 0.75, and no oxide of Hf or Zr could be checked. Other temperatures are nearly unchecked, and the cold values can be much lower still, as Si₃N₄'s was at 100 K.", "at_300_k_w_per_m_k": 0.714, "along_x_y_and_z_at_300_k_w_per_m_k": [0.699, 0.755, 0.687], "by_temperature_w_per_m_k": {"100 K": 0.405, "150 K": 0.53, "200 K": 0.615, "250 K": 0.673, "300 K": 0.714, "400 K": 0.764, "500 K": 0.791, "600 K": 0.807}}, "dielectric_response": {"method": "Perturbation theory in r²SCAN+rVV10 by our DFT code, on a shifted 2×2×2 mesh, with the ions' part from the harmonic modes at Γ. One soft mode can dominate that part in a cell.", "known_error": "These weren't themselves checked against measurements. In 356 oxide cells both constants were a median 2% above those of a method in VASP, whose static constant erred by about 25% against measured oxides. That one was 1.6 to 1.8 times too high for five of nine films with much La or Zr, and only 0.4 to 0.6 of the four highest measured constants, those of Nb₂O₅, SrTa₂O₆, LaLuO₃ and a bismuth borate.", "electronic_dielectric_constant": 4.31, "static_dielectric_constant": 15.6, "mean_born_charges_e": {"O": -2.09, "Sn": 4.13, "W": 5.74, "Zn": 2.25}}, "run_times": ["r²SCAN+rVV10 relaxation, perturbation theory with a field and Allen–Feldman sums in our DFT code (101 atoms): 744 s on 16 vCPUs (AMD EPYC)."]}